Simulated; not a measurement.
{"formula": "AgMgVO4", "space_group": "Pnma", "property": "vacancy", "of": {"defect": "Mg vacancy", "ends_as": "Ag on Mg's site beside a vacancy of Ag", "charge": 0}, "method": {"name": "r²SCAN supercell, relaxed in a fixed cell", "program": "dft", "known_error": "In 25 pure metals the vacancy's energy was 0.3 eV from the measured one on average and up to 1.1 eV off, and five vacancies other than O's in compounds with a gap were 0.2 to 1.1 eV too low; no alloy or metallic compound was checked, and of magnetic compounds only two oxides, whose O vacancies were 0.3 and 0.9 eV too high."}, "notes": ["It is in a supercell of 112 atoms that repeats every 11.6 Å.", "In the compound the chemical potential of Mg is at most its element's, and wherever it is lower, the vacancy costs less by as much.", "Only the neutral defect was calculated, though in a crystal with a gap a charged one may cost less.", "The remaining notes are on the crystal's structure and ground state.", "r²SCAN puts Cu's and Ag's filled d levels too high, so such a compound's gap is typically 0.8 to 1.5 eV too narrow, and can close."], "caution": "Some of these results are doubtful; see the notes after them.", "structure": {"cell": {"a": 9.408, "b": 6.705, "c": 5.315}, "sites": [["Ag", "4c", 0.1507, 0.25, 0.4973], ["Mg", "4a", 0, 0, 0], ["V", "4c", 0.3218, 0.25, 0.023], ["O", "4c", 0.1348, 0.25, 0.0584], ["O", "4c", 0.3841, 0.25, 0.7141], ["O", "8d", 0.1144, 0.5516, 0.6833]], "relaxed_in": "r²SCAN", "starting_structure": "a calculated one from the Materials Project"}, "values": {"formation_energy_with_its_atom_put_in_its_element_eV": 7.05, "the_same_with_no_atom_moved_eV": 9.24, "element_as": "hcp Mg (space group P6_3/mmc)", "change_of_net_moment_muB": 0.0}, "ground_state": {"method": "r²SCAN", "program": "dft", "energy_above_hull_meV_per_atom": 11, "magnetic_order": "none"}, "notes_on_the_results": {"notes": ["Relaxing moves the nearest atoms: 6 O by between 0.04 Å inwards and 0.32 Å outwards. One Ag atom moves into the empty site and leaves its own, so the defect is an antisite beside a vacancy of Ag. The distances that shorten by 0.4 Å or more, to under 3.6 Å, are 1 Ag–O from 5.19 to 2.05 Å, 1 Ag–O from 2.99 to 2.09 Å, 1 Ag–O from 4.90 to 2.12 Å, 2 Ag–V from 6.09 to 3.45 Å, 1 Ag–Ag from 4.39 to 3.41 Å, 1 Ag–Ag from 5.32 to 3.46 Å and 5 more, which may include new bonds.", "The crystal's gap in r²SCAN is 2.64 eV, and the vacancy leaves 2.0 empty states about 0.1 eV above the valence band.", "Many real oxides, nitrides and halides trap a hole on one or two anions beside a cation's vacancy, and a functional without exact exchange tends to spread it. So such a vacancy's empty levels may lie much deeper in the gap, and nothing here shows that it is a shallow acceptor.", "A learned potential (PET-OMat) gave DFT its first guess, and found no other low minimum by pushing the atoms around this vacancy. Four further starting structures for DFT had a new bond between two of the vacancy's anions. Those gave no clearly lower form. The potential also relaxed nearby atoms of other elements into the empty site. Only its lowest result was a further starting structure for DFT, with one Ag moved in from 3.5 Å away. That led to the lowest form. No run began with a new bond between the anions around the site that the Ag left, which might lower the form with the moved Ag. A form with the site still empty could persist behind a barrier, which wasn't calculated. Such a search can miss a still lower form. Also relaxed: the same site from its first guess, 0.59 eV higher (its largest move is Ag's 0.44 Å); the same site from a starting structure with bonded anions, 2.37 eV higher (its largest move is O's 1.01 Å and its shortest new contact is O–O at 1.43 Å); the same site from a starting structure with bonded anions, 2.73 eV higher (its largest move is O's 1.03 Å and its shortest new contact is O–O at 1.43 Å). Part of that comparison is only on the relaxation's coarser k-points."]}, "run_times": {"this_property": ["The learned potential PET-OMat, relaxations of a supercell with a vacancy (111 atoms, 1 defect position): 2.7 min on 16 vCPUs (AMD EPYC).", "r²SCAN relaxation in a fixed cell, 10 runs (111 atoms, 4 k-points): from 35 s (6 steps) to 1.9 min (spin-polarised, 7 steps) on 16 vCPUs (AMD EPYC), summing to 11 min.", "r²SCAN single point, 23 runs (111 atoms, spin-polarised): from 28 s (4 k-points) to 90 s (16 k-points) on 16 vCPUs (AMD EPYC), summing to 16 min.", "r²SCAN single point, 2 runs (28 atoms): 10 s (16 k-points) and 19 s (64 k-points) on 4 vCPUs (AMD EPYC).", "r²SCAN relaxation in a fixed cell, 2 runs (4 k-points): 4.2 min (112 atoms, 5 steps) and 23 min (111 atoms, 9 steps) on 4 vCPUs (Intel Xeon).", "r²SCAN single point, 7 runs: from 3.0 min (111 atoms, 4 k-points) to 12 min (111 atoms, 16 k-points) on 4 vCPUs (Intel Xeon), summing to 45 min.", "Together these used 13 vCPU-hours.", "Its runs, timed or not, include those on the perfect crystal, but not any shared ones behind its element's energy.", "Besides those, the learned potential PET-OMat, relaxations with an atom of another element moved into the empty site: 26 min on 16 vCPUs (AMD EPYC), for 64 vacancies at once."]}}